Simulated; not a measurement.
{"formula": "Ba2BiSb2", "space_group": "Immm", "property": "phonon-limited electrical resistivity", "method": {"name": "Harmonic phonons and their coupling to the electrons by linear response in PBEsol, with spin–orbit coupling, and then the Boltzmann equation, whose result our own script scales to the converged plasma energy", "program": "dft", "known_error": "In our tests on 16 heavy metals it gave 0.6 to 1.3 times the measured resistivities, and typically 0.85 times."}, "notes": ["The mesh of phonons stands for a supercell 12 Å wide. The electrons' smearing of 0.4 eV, with which the phonons were calculated, can hide a weak charge-density wave. For the sums over the Fermi surface, the phonons and their coupling were interpolated onto a much denser mesh.", "The resistivity that is given without an axis is the inverse of the conductivity's mean over directions, the mean free path is a mean too, and the plasma energy a root mean square.", "In our tests on 19 superconductors, which were without spin–orbit coupling, λ in PBEsol missed the value inferred from experiment by a factor of 1.4 on average.", "It's in PBEsol since we don't run r²SCAN's linear response with spin–orbit coupling."], "caution": "Some of these results are doubtful; see the notes after them.", "values": {"resistivity_300K_microohm_cm": 100, "resistivity_by_axis_300K_microohm_cm": {"a": 150, "b": 48, "c": 730}, "resistivity_rise_300K_percent_per_K": 0.34, "resistivity_77K_microohm_cm": 24, "resistivity_of_8nm_wire_along_best_of_three_axes_300K_microohm_cm": 53, "current_weighted_mean_free_path_300K_nm": 3.3, "drude_lifetime_300K_fs": 4.3, "electronic_thermal_conductivity_by_wiedemann_franz_300K_W_per_m_K": 7.1, "plasma_energy_eV": 3.3, "plasma_energy_by_axis_eV": {"a": 2.4, "b": 5.1, "c": 1.1}, "root_mean_square_fermi_speed_1e6_m_per_s": 0.61, "states_of_both_spins_at_fermi_level_per_eV_per_atom": 0.41, "electron_phonon_coupling_lambda": 0.83, "transport_electron_phonon_coupling": 0.96, "phonon_energy_below_which_half_of_the_transport_coupling_lies_meV": 7.1, "phonon_energy_below_which_half_of_the_resistivity_at_77K_lies_meV": 6.9}, "structure": {"cell": {"a": 4.771, "b": 7.622, "c": 10.057}, "sites": [["Ba", "4i", 0, 0, 0.2796], ["Bi", "2b", 0, 0.5, 0.5], ["Sb", "4g", 0, 0.2982, 0]], "relaxed_in": "r²SCAN+rVV10", "starting_structure": "a measured one from the Crystallography Open Database"}, "ground_state": {"method": "r²SCAN+rVV10", "program": "dft", "energy_above_hull_meV_per_atom": 0, "magnetic_order": "none"}, "notes_on_the_results": {"notes": ["A separate calculation in r²SCAN, without spin–orbit coupling, found an imaginary harmonic phonon, of 6.7i meV. So the crystal may distort, or its softest phonons may depend much on the method or the meshes, and these values may be well off.", "The values aren't for the structure given, but for the one to which it relaxes again in PBEsol without dispersion forces or spin–orbit coupling, where its volume is 3.0% smaller.", "In μΩ cm, the resistivity is 1207 times the transport coupling, λ_tr, over the square of the plasma energy in eV, times 0.99 for how fully 300 K excites the phonons, and times 0.99 for the rest: the current favours the states that scatter least, and the bands change within kT of the Fermi level. The rise with temperature and the value at 77 K are by Ziman's formula, which at 77 K lay 10 to 80% above the full Boltzmann equation in our tests.", "The wire is a square one along b, the best of three directions at right angles, whose walls scatter every electron diffusely. Wires in other directions may differ: in our two tests on cubic metals, they gave up to 7% more in NiAl, and about twice as much in ReO₃.", "The mean free path isn't scaled to the converged plasma energy, and its convergence with the mesh for the Fermi surface wasn't checked. With an eighth of the points on the mesh for the Fermi surface, the resistivity comes out 3% lower, and changes by up to 4% along single directions, and the wire's differs by 4%. The full mesh's density of states is within 3% of the converged one. The phonons' own mesh wasn't refined. At q = (0, 0.5, 0.5) and q = (0.5, 0.5, 0) in the reciprocal axes of the cell that is given, where a distortion would double the primitive cell, the phonons are merely interpolated, so an instability there could be missed."]}, "run_times": {"this_property": ["PBEsol single point (5 atoms, 45 k-points): 5 s on 4 vCPUs (AMD EPYC).", "PBEsol relaxation (5 atoms, 256 k-points, 6 steps): 29 s on 4 vCPUs (AMD EPYC).", "PBEsol relaxation (5 atoms, 576 k-points, 4 steps): 9 s on 16 vCPUs (AMD EPYC).", "PBEsol+SOC DFPT electron–phonon coupling with its ground state, Boltzmann resistivity and Eliashberg equations (5 atoms, 432 k-points, 16-point q-mesh, 8,192-point fine k- and q-mesh): 2.1 h on 60 vCPUs (Intel Xeon).", "Together these used 126 vCPU-hours."]}}